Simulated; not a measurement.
{"material": "amorphous Y₀.₉La₀.₁O₁.₂₉N₀.₁₄ on SiGe", "family": "amorphous insulators on silicon, germanium and other cubic channels", "design": {"channel": "SiGe", "host": "Y", "guest": "La", "share": 0.1, "nitrogen": 0.1}, "what": "one periodic stack of amorphous Y₀.₉La₀.₁O₁.₂₉N₀.₁₄ and SiGe(001), with two interfaces", "formula": "La5Y43Ge44N8O76Si44", "method": "A stack is periodic, with two abrupt interfaces on SiGe(001), and has no native oxide, interlayer, hydrogen or fixed charge. The insulator has just enough extra anions to take the electrons of the faces' cut bonds. The channel is an unstrained, ordered cell of eight atoms, and not a random alloy. The insulator was melted and quenched between the faces by the learned potential PET-MAD, with every mass set to 25 u, under restraints that keep the channel whole, its back bonds free of anions, the anions apart and the film unpolarised. Then r²SCAN relaxed it for up to about eight steps at one k-point, with the channel's inner planes held, and lined up the two sides by the potentials at their atoms. The insulator's edges are medians over 6 cells of the glass alone, which PET-MAD quenched and r²SCAN relaxed. They are from PBE0 with 1/ε∞ of exact exchange, in one snapshot of PET-MAD's zero-point and 300 K vibrations. The channel's edges are HSE06's at r²SCAN's lattice, with the valence edge raised as spin–orbit coupling raises r²SCAN's. The code is our DFT code, but for the channel's lattice and spin–orbit shift and the glass's ε∞, which are VASP's.", "check_against_measurements": {"summary": "This method failed its check, against internal photoemission from one group on 12 channels and photoemission from seven groups on silicon. Between channels, a change in the insulator's conduction edge over the channel's valence edge was 0.68 eV off (root mean square), where 0.5 was allowed and predicting no change gives 0.70. A change of insulator was 0.69 eV off for electrons, against 0.64, and 0.87 for holes, against 0.92. Without silica, both were about twice as far off as predicting no change. Against internal photoemission, the conduction edges of insulators other than silica lay 0.5 eV too low on silicon, on average, and 0.5 eV too high on germanium. Barriers for holes were 0.7 eV too high on average, and Al₂O₃'s and HfO₂'s on silicon 0.9 to 2.3 eV too high. Nine of the alloy channels weren't compared, SiGe among them. The channel's gap, which the barrier for electrons subtracts, is unchecked, as are the density, the permittivity and the bonds.", "properties": {}}, "caveats": ["The potential feels no long-range field, and it sets where the ions near the interface end up, and so the interface's dipole. Melting eight pairs again in r²SCAN moved their mean barriers by up to 0.7 eV, and the standard errors leave that out.", "A stack has a gap if r²SCAN gives it over 0.3 eV at its one k-point. The others are averaged in, and the mean is unsound if they are the majority.", "By our own rule, a cell is partly crystallised if its cations' strongest Bragg peak is over half a perfect crystal's. Glassy ones have 0.15 to 0.4 of it, and some lie between.", "The hybrid's gaps of these glasses can miss those of real films by about 2 eV either way. Silica's is 9.9 eV against a measured 8.9 (Afanas'ev and Stesmans, 2000)."], "this_stack": {"electron_barrier_ev": 1.568, "hole_barrier_ev": 1.87, "r2scan_gap_at_one_k_point_ev": 1.087}, "mean_of_all_stacks": {"electron_barrier_ev": 1.751, "hole_barrier_ev": 1.691, "percent_with_a_gap": 80.0}, "partly_crystallised": false, "strongest_bragg_peak_of_the_cations": 0.258, "mean_atom_of_the_channel_faces": {"bonds_to_insulator_anions": 2.062, "bonds_to_insulator_cations": 0.0, "bonds_along_the_face": 0.0, "share_with_under_four_bonds": 0.0}, "largest_force_left_ev_angstrom": 0.044, "quench_ps": 13.8, "structure_from_learned_potential": {"lattice_angstrom": [[11.106, 0.0, 0.0], [0.0, 11.106, 0.0], [0.0, 0.0, 32.951]], "sites_fractional": [["Si", 0.0196, 0.0231, 0.4243], ["Ge", 0.2232, 0.2423, 0.4183], ["Si", 0.0314, 0.5279, 0.4271], ["Ge", 0.239, 0.7506, 0.4226], ["Si", 0.5354, 0.0149, 0.4203], ["Ge", 0.7652, 0.2358, 0.4278], ["Si", 0.5326, 0.5262, 0.4207], ["Ge", 0.7331, 0.7553, 0.4109], ["Si", 0.1158, 0.387, 0.3787], ["Ge", 0.3833, 0.1264, 0.3829], ["Si", 0.1212, 0.8842, 0.3805], ["Ge", 0.3861, 0.6313, 0.3809], ["Si", 0.6363, 0.3764, 0.3835], ["Ge", 0.8847, 0.1232, 0.3791], ["Si", 0.6137, 0.8835, 0.3713], ["Ge", 0.8911, 0.6292, 0.3816], ["Si", 0.0029, 0.2529, 0.3371], ["Ge", 0.2521, 0.0032, 0.3385], ["Si", 0.0067, 0.7552, 0.3375], ["Ge", 0.2515, 0.5056, 0.3384], ["Si", 0.5083, 0.2545, 0.3398], ["Ge", 0.7526, 0.0061, 0.3356], ["Si", 0.4981, 0.7498, 0.3346], ["Ge", 0.7551, 0.5024, 0.3392], ["Si", 0.1223, 0.125, 0.2949], ["Ge", 0.3778, 0.375, 0.2949], ["Si", 0.1223, 0.625, 0.2949], ["Ge", 0.3778, 0.875, 0.2949], ["Si", 0.6223, 0.125, 0.2949], ["Ge", 0.8778, 0.375, 0.2949], ["Si", 0.6223, 0.625, 0.2949], ["Ge", 0.8778, 0.875, 0.2949], ["Si", 0.0027, 0.0, 0.2528], ["Ge", 0.2472, 0.25, 0.2528], ["Si", 0.0027, 0.5, 0.2528], ["Ge", 0.2472, 0.75, 0.2528], ["Si", 0.5027, 0.0, 0.2528], ["Ge", 0.7472, 0.25, 0.2528], ["Si", 0.5027, 0.5, 0.2528], ["Ge", 0.7472, 0.75, 0.2528], ["Si", 0.1223, 0.375, 0.2107], ["Ge", 0.3778, 0.125, 0.2107], ["Si", 0.1223, 0.875, 0.2107], ["Ge", 0.3778, 0.625, 0.2107], ["Si", 0.6223, 0.375, 0.2107], ["Ge", 0.8778, 0.125, 0.2107], ["Si", 0.6223, 0.875, 0.2107], ["Ge", 0.8778, 0.625, 0.2107], ["Si", 0.0027, 0.25, 0.1685], ["Ge", 0.2472, 0.0, 0.1685], ["Si", 0.0027, 0.75, 0.1685], ["Ge", 0.2472, 0.5, 0.1685], ["Si", 0.5027, 0.25, 0.1685], ["Ge", 0.7472, 0.0, 0.1685], ["Si", 0.5027, 0.75, 0.1685], ["Ge", 0.7472, 0.5, 0.1685], ["Si", 0.1223, 0.125, 0.1264], ["Ge", 0.3778, 0.375, 0.1264], ["Si", 0.1223, 0.625, 0.1264], ["Ge", 0.3778, 0.875, 0.1264], ["Si", 0.6223, 0.125, 0.1264], ["Ge", 0.8778, 0.375, 0.1264], ["Si", 0.6223, 0.625, 0.1264], ["Ge", 0.8778, 0.875, 0.1264], ["Si", 0.004, 0.9995, 0.0831], ["Ge", 0.2476, 0.2533, 0.0802], ["Si", 0.9979, 0.5067, 0.0847], ["Ge", 0.2518, 0.7455, 0.0844], ["Si", 0.4995, 0.0066, 0.0833], ["Ge", 0.7464, 0.2478, 0.0839], ["Si", 0.5027, 0.5012, 0.0845], ["Ge", 0.7432, 0.7545, 0.0823], ["Si", 0.1164, 0.3886, 0.0412], ["Ge", 0.3935, 0.1366, 0.0358], ["Si", 0.1222, 0.8656, 0.0437], ["Ge", 0.3861, 0.6305, 0.0394], ["Si", 0.5942, 0.3518, 0.0456], ["Ge", 0.8841, 0.126, 0.0392], ["Si", 0.6105, 0.8806, 0.04], ["Ge", 0.8767, 0.6303, 0.0404], ["Si", 0.967, 0.2934, 0.0007], ["Ge", 0.2632, 0.9837, 0.0042], ["Si", 0.0309, 0.7285, 0.9976], ["Ge", 0.2308, 0.5294, 0.9982], ["Si", 0.5126, 0.1899, 0.9738], ["Ge", 0.7329, 0.0125, 0.9983], ["Si", 0.4763, 0.7796, 0.9934], ["Ge", 0.733, 0.4784, 0.0128], ["O", 0.2938, 0.7855, 0.8759], ["O", 0.1244, 0.8994, 0.5672], ["O", 0.9107, 0.7743, 0.8824], ["O", 0.1184, 0.214, 0.5561], ["Y", 0.3216, 0.5383, 0.5034], ["O", 0.6394, 0.1144, 0.4332], ["La", 0.913, 0.8027, 0.7467], ["O", 0.8828, 0.6264, 0.7031], ["O", 0.3556, 0.212, 0.6039], ["O", 0.3695, 0.8739, 0.9774], ["Y", 0.8625, 0.9246, 0.8425], ["O", 0.6698, 0.8559, 0.5396], ["Y", 0.0695, 0.8348, 0.5083], ["O", 0.6348, 0.6298, 0.4348], ["Y", 0.0345, 0.5555, 0.6597], ["O", 0.2071, 0.036, 0.9566], ["O", 0.2623, 0.8172, 0.4715], ["O", 0.1375, 0.7533, 0.6546], ["Y", 0.5883, 0.4846, 0.8318], ["Y", 0.9921, 0.2734, 0.612], ["O", 0.5833, 0.2848, 0.8012], ["O", 0.6802, 0.5206, 0.9626], ["O", 0.1026, 0.1413, 0.4373], ["N", 0.6795, 0.017, 0.8419], ["O", 0.5452, 0.0806, 0.7403], ["O", 0.4307, 0.7826, 0.7077], ["Y", 0.0425, 0.9375, 0.6595], ["O", 0.1326, 0.9566, 0.8841], ["Y", 0.0962, 0.4532, 0.9184], ["O", 0.2002, 0.1339, 0.7853], ["Y", 0.3416, 0.0672, 0.7354], ["O", 0.0139, 0.2783, 0.9542], ["Y", 0.4232, 0.2113, 0.498], ["O", 0.3807, 0.0938, 0.8614], ["O", 0.2182, 0.7289, 0.7863], ["Y", 0.1068, 0.2843, 0.8273], ["O", 0.9402, 0.6136, 0.5993], ["O", 0.1518, 0.4386, 0.5265], ["O", 0.0954, 0.1111, 0.6335], ["O", 0.4045, 0.9396, 0.7864], ["O", 0.2837, 0.4625, 0.9509], ["Y", 0.5272, 0.7982, 0.768], ["O", 0.1222, 0.5928, 0.8724], ["O", 0.9035, 0.3683, 0.5558], ["O", 0.9494, 0.2396, 0.7869], ["O", 0.71, 0.5465, 0.5432], ["O", 0.8276, 0.7548, 0.803], ["Y", 0.6908, 0.6989, 0.5008], ["N", 0.8991, 0.4019, 0.6537], ["Y", 0.2661, 0.3761, 0.5768], ["Y", 0.5537, 0.1714, 0.5966], ["Y", 0.4139, 0.8758, 0.5168], ["O", 0.5124, 0.9593, 0.4652], ["O", 0.4578, 0.4702, 0.4573], ["Y", 0.816, 0.7773, 0.5872], ["O", 0.3206, 0.0332, 0.6683], ["O", 0.4907, 0.3208, 0.953], ["Y", 0.3788, 0.2718, 0.8957], ["N", 0.4304, 0.4619, 0.8751], ["Y", 0.5226, 0.0917, 0.8134], ["O", 0.8452, 0.3731, 0.9905], ["Y", 0.4503, 0.9041, 0.6515], ["Y", 0.2462, 0.2243, 0.6635], ["Y", 0.7966, 0.2649, 0.8286], ["Y", 0.563, 0.2934, 0.7342], ["Y", 0.4805, 0.5191, 0.9371], ["O", 0.7441, 0.9406, 0.9499], ["O", 0.2045, 0.433, 0.8047], ["La", 0.8567, 0.383, 0.7239], ["O", 0.9065, 0.9904, 0.7093], ["Y", 0.7069, 0.0226, 0.4954], ["O", 0.7484, 0.8387, 0.4559], ["Y", 0.7966, 0.4057, 0.921], ["Y", 0.6949, 0.0885, 0.9048], ["Y", 0.224, 0.3922, 0.7408], ["Y", 0.3381, 0.9572, 0.9089], ["Y", 0.098, 0.7597, 0.908], ["O", 0.6644, 0.3256, 0.5942], ["N", 0.3985, 0.8267, 0.5897], ["O", 0.6908, 0.2783, 0.8859], ["O", 0.9746, 0.4707, 0.4678], ["Y", 0.2357, 0.7426, 0.7199], ["O", 0.0991, 0.2637, 0.7122], ["O", 0.4879, 0.6329, 0.8008], ["O", 0.3348, 0.0565, 0.5245], ["O", 0.4793, 0.6813, 0.5152], ["Y", 0.6919, 0.6459, 0.6926], ["O", 0.1542, 0.6728, 0.532], ["La", 0.205, 0.9226, 0.8157], ["O", 0.1552, 0.9309, 0.7251], ["O", 0.6569, 0.1526, 0.9784], ["Y", 0.2167, 0.7336, 0.5924], ["O", 0.9239, 0.5538, 0.9235], ["O", 0.9008, 0.7354, 0.5232], ["O", 0.7408, 0.2192, 0.7137], ["O", 0.1412, 0.6222, 0.44], ["O", 0.5997, 0.0292, 0.6436], ["O", 0.9934, 0.9533, 0.7948], ["O", 0.5325, 0.7189, 0.9531], ["O", 0.4726, 0.102, 0.9354], ["Y", 0.989, 0.5564, 0.536], ["Y", 0.2968, 0.6068, 0.8362], ["Y", 0.7165, 0.3338, 0.5284], ["O", 0.9776, 0.9621, 0.4658], ["Y", 0.7766, 0.4797, 0.6087], ["N", 0.13, 0.6372, 0.9724], ["O", 0.7112, 0.5584, 0.8803], ["O", 0.2487, 0.2949, 0.468], ["O", 0.9691, 0.8072, 0.9617], ["O", 0.8829, 0.8972, 0.6276], ["Y", 0.0471, 0.2858, 0.4996], ["La", 0.7797, 0.7179, 0.9361], ["La", 0.8982, 0.5833, 0.8431], ["O", 0.1697, 0.5563, 0.7099], ["O", 0.4102, 0.3743, 0.5311], ["O", 0.781, 0.4468, 0.803], ["O", 0.89, 0.0926, 0.885], ["O", 0.1795, 0.2626, 0.8899], ["N", 0.3675, 0.2707, 0.7163], ["N", 0.6006, 0.1583, 0.5298], ["Y", 0.0605, 0.1146, 0.9167], ["O", 0.6548, 0.4692, 0.7138], ["O", 0.6908, 0.8231, 0.7253], ["Y", 0.032, 0.1019, 0.7486], ["O", 0.3353, 0.5664, 0.5816], ["Y", 0.7075, 0.0309, 0.7008], ["N", 0.8235, 0.2267, 0.4789], ["Y", 0.5076, 0.6533, 0.5799], ["Y", 0.2236, 0.065, 0.5788], ["O", 0.1479, 0.3849, 0.6299], ["O", 0.6711, 0.6569, 0.6252], ["O", 0.9485, 0.3672, 0.8664]]}, "structure_after_r2scan": {"lattice_angstrom": [[11.106, 0.0, 0.0], [0.0, 11.106, 0.0], [0.0, 0.0, 32.951]], "sites_fractional": [["Si", 0.0167, 0.0158, 0.4238], ["Ge", 0.2199, 0.2373, 0.4182], ["Si", 0.0262, 0.5169, 0.4256], ["Ge", 0.2334, 0.7398, 0.4217], ["Si", 0.5285, 0.0087, 0.4194], ["Ge", 0.7573, 0.2264, 0.4281], ["Si", 0.5267, 0.5158, 0.4207], ["Ge", 0.7269, 0.7475, 0.4114], ["Si", 0.1147, 0.3796, 0.3778], ["Ge", 0.3794, 0.1239, 0.3825], ["Si", 0.1199, 0.8777, 0.3804], ["Ge", 0.3826, 0.6251, 0.3811], ["Si", 0.633, 0.3698, 0.3836], ["Ge", 0.8808, 0.1194, 0.3794], ["Si", 0.6115, 0.8765, 0.3714], ["Ge", 0.8865, 0.6254, 0.3821], ["Si", 0.9993, 0.2485, 0.3366], ["Ge", 0.2493, 0.9994, 0.3382], ["Si", 0.0027, 0.7518, 0.3374], ["Ge", 0.2487, 0.5019, 0.3378], ["Si", 0.5058, 0.252, 0.3394], ["Ge", 0.7494, 0.0021, 0.3355], ["Si", 0.494, 0.7458, 0.3344], ["Ge", 0.7512, 0.4985, 0.3392], ["Si", 0.1223, 0.125, 0.2949], ["Ge", 0.3778, 0.375, 0.2949], ["Si", 0.1223, 0.625, 0.2949], ["Ge", 0.3778, 0.875, 0.2949], ["Si", 0.6223, 0.125, 0.2949], ["Ge", 0.8778, 0.375, 0.2949], ["Si", 0.6223, 0.625, 0.2949], ["Ge", 0.8778, 0.875, 0.2949], ["Si", 0.0027, 0.0, 0.2528], ["Ge", 0.2472, 0.25, 0.2528], ["Si", 0.0027, 0.5, 0.2528], ["Ge", 0.2472, 0.75, 0.2528], ["Si", 0.5027, 0.0, 0.2528], ["Ge", 0.7472, 0.25, 0.2528], ["Si", 0.5027, 0.5, 0.2528], ["Ge", 0.7472, 0.75, 0.2528], ["Si", 0.1223, 0.375, 0.2107], ["Ge", 0.3778, 0.125, 0.2107], ["Si", 0.1223, 0.875, 0.2107], ["Ge", 0.3778, 0.625, 0.2107], ["Si", 0.6223, 0.375, 0.2107], ["Ge", 0.8778, 0.125, 0.2107], ["Si", 0.6223, 0.875, 0.2107], ["Ge", 0.8778, 0.625, 0.2107], ["Si", 0.0027, 0.25, 0.1685], ["Ge", 0.2472, 0.0, 0.1685], ["Si", 0.0027, 0.75, 0.1685], ["Ge", 0.2472, 0.5, 0.1685], ["Si", 0.5027, 0.25, 0.1685], ["Ge", 0.7472, 0.0, 0.1685], ["Si", 0.5027, 0.75, 0.1685], ["Ge", 0.7472, 0.5, 0.1685], ["Si", 0.1223, 0.125, 0.1264], ["Ge", 0.3778, 0.375, 0.1264], ["Si", 0.1223, 0.625, 0.1264], ["Ge", 0.3778, 0.875, 0.1264], ["Si", 0.6223, 0.125, 0.1264], ["Ge", 0.8778, 0.375, 0.1264], ["Si", 0.6223, 0.625, 0.1264], ["Ge", 0.8778, 0.875, 0.1264], ["Si", 0.0044, 0.9983, 0.0842], ["Ge", 0.25, 0.2506, 0.0805], ["Si", 0.999, 0.5036, 0.085], ["Ge", 0.2522, 0.7441, 0.0852], ["Si", 0.5008, 0.0033, 0.0839], ["Ge", 0.748, 0.245, 0.0842], ["Si", 0.5054, 0.4977, 0.0855], ["Ge", 0.7466, 0.7496, 0.0831], ["Si", 0.1161, 0.3825, 0.0418], ["Ge", 0.3938, 0.1303, 0.0362], ["Si", 0.1208, 0.8639, 0.0451], ["Ge", 0.3837, 0.6218, 0.0415], ["Si", 0.5927, 0.3463, 0.0461], ["Ge", 0.8817, 0.1171, 0.0394], ["Si", 0.6098, 0.8704, 0.0422], ["Ge", 0.8767, 0.6243, 0.04], ["Si", 0.9689, 0.2817, 0.0022], ["Ge", 0.2669, 0.9721, 0.0058], ["Si", 0.0303, 0.7299, 0.9996], ["Ge", 0.2264, 0.527, 0.0], ["Si", 0.5096, 0.172, 0.9742], ["Ge", 0.7287, 0.9992, 0.0001], ["Si", 0.4769, 0.7659, 0.9963], ["Ge", 0.7353, 0.4678, 0.0135], ["O", 0.2971, 0.7627, 0.8749], ["O", 0.1064, 0.8749, 0.5617], ["O", 0.9136, 0.7527, 0.8846], ["O", 0.0923, 0.191, 0.554], ["Y", 0.3107, 0.5115, 0.5029], ["O", 0.6361, 0.1033, 0.4329], ["La", 0.8889, 0.7898, 0.7455], ["O", 0.8649, 0.6174, 0.7], ["O", 0.3348, 0.1798, 0.6043], ["O", 0.3724, 0.8616, 0.9801], ["Y", 0.8706, 0.9062, 0.845], ["O", 0.6571, 0.8359, 0.5395], ["Y", 0.0549, 0.8075, 0.5032], ["O", 0.6299, 0.6191, 0.4343], ["Y", 0.0132, 0.5395, 0.6572], ["O", 0.2128, 0.0193, 0.9574], ["O", 0.2528, 0.8047, 0.4708], ["O", 0.1247, 0.7291, 0.6495], ["Y", 0.5934, 0.46, 0.8349], ["Y", 0.9773, 0.2542, 0.6109], ["O", 0.5738, 0.2672, 0.8045], ["O", 0.6823, 0.5049, 0.9631], ["O", 0.0992, 0.1347, 0.4376], ["N", 0.6967, 0.0163, 0.8416], ["O", 0.5388, 0.0807, 0.7429], ["O", 0.4103, 0.7457, 0.6999], ["Y", 0.02, 0.913, 0.6592], ["O", 0.1392, 0.9361, 0.8849], ["Y", 0.1025, 0.4267, 0.9167], ["O", 0.1951, 0.1042, 0.7855], ["Y", 0.3431, 0.069, 0.7387], ["O", 0.0187, 0.2612, 0.9562], ["Y", 0.4134, 0.1865, 0.4958], ["O", 0.388, 0.0659, 0.8612], ["O", 0.2711, 0.7098, 0.7801], ["Y", 0.1076, 0.2563, 0.8279], ["O", 0.9233, 0.5939, 0.5974], ["O", 0.1383, 0.4142, 0.5284], ["O", 0.0793, 0.0854, 0.6321], ["O", 0.4046, 0.9244, 0.7852], ["O", 0.2796, 0.4588, 0.9536], ["Y", 0.4751, 0.7535, 0.7648], ["O", 0.1251, 0.5728, 0.872], ["O", 0.882, 0.354, 0.5574], ["O", 0.9491, 0.2142, 0.7893], ["O", 0.6862, 0.529, 0.5433], ["O", 0.8417, 0.7319, 0.8062], ["Y", 0.6776, 0.6801, 0.5], ["N", 0.884, 0.3833, 0.6531], ["Y", 0.2554, 0.353, 0.5769], ["Y", 0.535, 0.1501, 0.5953], ["Y", 0.4025, 0.8606, 0.5152], ["O", 0.4989, 0.9566, 0.4646], ["O", 0.4573, 0.4584, 0.4584], ["Y", 0.801, 0.7554, 0.5855], ["O", 0.2958, 0.0056, 0.6781], ["O", 0.4835, 0.3024, 0.9536], ["Y", 0.3891, 0.2472, 0.8937], ["N", 0.4288, 0.4435, 0.8774], ["Y", 0.5303, 0.0673, 0.813], ["O", 0.8464, 0.3597, 0.9922], ["Y", 0.4266, 0.8858, 0.651], ["Y", 0.2293, 0.1964, 0.6635], ["Y", 0.7948, 0.2404, 0.8294], ["Y", 0.5519, 0.2892, 0.7366], ["Y", 0.4763, 0.5007, 0.9394], ["O", 0.7365, 0.9227, 0.9526], ["O", 0.2008, 0.4071, 0.8043], ["La", 0.8416, 0.3718, 0.7229], ["O", 0.8822, 0.9836, 0.7097], ["Y", 0.6982, 0.007, 0.4946], ["O", 0.7353, 0.8284, 0.4573], ["Y", 0.8029, 0.3896, 0.9222], ["Y", 0.7013, 0.0716, 0.9063], ["Y", 0.2067, 0.3738, 0.7395], ["Y", 0.34, 0.9344, 0.9096], ["Y", 0.0987, 0.7373, 0.9096], ["O", 0.645, 0.3049, 0.5941], ["N", 0.381, 0.8122, 0.5883], ["O", 0.6942, 0.2615, 0.8881], ["O", 0.9723, 0.4554, 0.4663], ["Y", 0.2138, 0.715, 0.7138], ["O", 0.0919, 0.2335, 0.7132], ["O", 0.4897, 0.5969, 0.8037], ["O", 0.3203, 0.0407, 0.5236], ["O", 0.4648, 0.6664, 0.5139], ["Y", 0.672, 0.637, 0.6905], ["O", 0.1415, 0.6476, 0.5285], ["La", 0.2096, 0.897, 0.816], ["O", 0.0949, 0.8672, 0.7228], ["O", 0.6541, 0.1395, 0.9802], ["Y", 0.2024, 0.7129, 0.5881], ["O", 0.9358, 0.5331, 0.9262], ["O", 0.8854, 0.7095, 0.5205], ["O", 0.7248, 0.2104, 0.715], ["O", 0.1338, 0.6129, 0.4393], ["O", 0.5731, 0.0155, 0.6455], ["O", 0.9972, 0.9351, 0.7975], ["O", 0.5316, 0.7014, 0.9564], ["O", 0.4727, 0.0826, 0.9361], ["Y", 0.9756, 0.5334, 0.5347], ["Y", 0.305, 0.5783, 0.8373], ["Y", 0.6968, 0.3176, 0.528], ["O", 0.9722, 0.9543, 0.4653], ["Y", 0.7592, 0.4588, 0.6077], ["N", 0.136, 0.6443, 0.9764], ["O", 0.7207, 0.5389, 0.882], ["O", 0.2436, 0.2902, 0.4681], ["O", 0.9669, 0.8005, 0.9624], ["O", 0.8603, 0.8722, 0.6285], ["Y", 0.0349, 0.2668, 0.4967], ["La", 0.783, 0.6993, 0.9375], ["La", 0.9014, 0.5626, 0.8438], ["O", 0.1361, 0.5348, 0.711], ["O", 0.3992, 0.3464, 0.5314], ["O", 0.7806, 0.4228, 0.804], ["O", 0.8955, 0.0661, 0.8911], ["O", 0.1871, 0.2411, 0.8904], ["N", 0.3577, 0.263, 0.7154], ["N", 0.5885, 0.1379, 0.5294], ["Y", 0.0672, 0.0945, 0.919], ["O", 0.6427, 0.4609, 0.7147], ["O", 0.6615, 0.8064, 0.7259], ["Y", 0.019, 0.0767, 0.7495], ["O", 0.3242, 0.5445, 0.579], ["Y", 0.6867, 0.0204, 0.7015], ["N", 0.8143, 0.216, 0.4794], ["Y", 0.4949, 0.6379, 0.5779], ["Y", 0.1975, 0.0435, 0.5745], ["O", 0.1348, 0.3589, 0.6297], ["O", 0.6564, 0.6396, 0.6232], ["O", 0.954, 0.342, 0.8683]]}, "definitions": "The barrier for holes is the channel's valence edge less the insulator's, and that for electrons is the insulator's conduction edge less the channel's. By our own rule, the glass's valence edge passes over one filled level for every 20 anions, which in oxides usually puts it 0.2 to 0.7 eV under the highest, and with nitrogen can put it further. Its conduction edge passes over up to as many empty levels that are spread over fewer than ten atoms.", "run_times": ["r²SCAN and HSE06 on the channel's crystal in our DFT code (8 atoms): 40 s on 16 vCPUs (AMD EPYC).", "melt, quench and vibrations of the glass with PET-MAD, 6 runs (97 atoms): 1,808 to 3,232 s each on 4 vCPUs (AMD EPYC).", "r²SCAN relaxation of the glass in our DFT code, 6 runs (97 atoms): 162 to 322 s each on 16 vCPUs (AMD EPYC, Intel Xeon).", "levels of the glass in our DFT code, once with HSE06 and twice with dielectric-dependent PBE0, 6 runs (97 atoms): 227 to 491 s each on 16 vCPUs (AMD EPYC, Intel Xeon).", "melt and quench of the insulator on the channel with PET-MAD, 10 runs (220 atoms): 570 to 2,339 s each on 16 vCPUs (AMD EPYC, Intel Xeon).", "r²SCAN relaxation of the stack in our DFT code, 10 runs (220 atoms): 205 to 531 s each on 16 vCPUs (AMD EPYC, Intel Xeon)."]}